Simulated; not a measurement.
{"material": "CuZn(110) on YF₃(010) (β-YF₃ structure)", "family": "metal films on oxides and halides", "design": {"metal": "CuZn(110)", "substrate": "YF3(010)"}, "interface": "CuZn(110) on YF₃(010) (β-YF₃ structure)", "metal_structure": "caesium chloride", "model": "A clean film on a clean face, at 0 K. It is strained to a common cell with at least six of its atoms to a layer, and never to a smaller one or a multiple of that, even where the two lattices match, so it usually meets the face at many different sites. The work of adhesion is the work to part them, or twice the metal's surface energy if that is less. The contact angle follows from it by the Young–Dupré equation.", "method": "r²SCAN+rVV10 with PAW at 450 eV, in the DFT code. The learned potential PET-MAD searched for the face's reconstruction and the film's placing, and DFT relaxed the lowest that it found, with the ceramic's lower half held and the film's outer layers rigid. There is no dipole correction. Each material's crystal and surface energy, and an insulator's band edges, were calculated once beforehand, and aren't among this design's timed runs.", "check_against_measurements": {"summary": "The work of adhesion was compared with published wetting, mostly read at second hand (Harding 1970, Ogino 1973, Li 1992, Gladkikh 2015, and others). Nearly all is of liquid drops, whose works were divided by 0.78, the median ratio of the liquids' measured tensions to the calculated surface energies. On 46 pairs, changes were 0.73 J/m² off, against 0.84 for predicting none, but changes of substrate alone were no better than predicting none, and Fe, Co and Ni on silica came out about 1 J/m² too low. So the least change is supported only for a change of metal. A single contact angle, fitted to all pairs, does better, at 0.60. Pairs that reacted in the laboratory were left out, though some are allowed here, such as Ti on MgO. The angle was not scored, and the height and the barrier are unchecked. Three pairs that were found later, on Y₂O₃ and BaTiO₃, were missed by 0.4 to 0.6 J/m², and leave those figures nearly as they are. Only 16 of the listed crystals were compared, so the rest are unchecked, as are films of Sb, Bi and compounds.", "properties": {"work of adhesion": {"bar": "missed, with an error in a change of 0.73 J/m² where at most 0.45 was allowed, and 73% of signs right where 80% were needed", "least_change_taken_as_resolved": "0.8 J/m²"}}, "failed": {"a work of adhesion's change between two substrates": "an error in a change of 0.68 J/m², against a bar of 0.45 and 0.60 for predicting no change"}}, "warnings": ["The film is perfectly ordered, and none of its elements is let gather at a face. Its contact angle is only formal."], "work_of_adhesion_J_per_m2": 0.34, "work_to_part_J_per_m2": 0.34, "work_to_part_before_sides_relax_J_per_m2": 0.36, "work_to_part_by_PET_MAD_J_per_m2": 0.21, "given_back_as_sides_relax_J_per_m2": {"film": 0.01, "ceramic": 0.01}, "contact_angle_degrees": 142, "metal_surface_energy_J_per_m2": 1.61, "ceramic_surface_energy_mean_of_both_faces_J_per_m2": 0.81, "first_layer_above_highest_ceramic_atom_angstrom": 2.57, "first_layer_to_nearest_ceramic_atom": {"Cu–F": {"least_angstrom": 2.61, "mean_angstrom": 3.12, "film_atoms": 9, "film_atoms_near_the_least": 2, "near_means_within_angstrom": 0.35}, "Cu–Y": {"least_angstrom": 3.97, "mean_angstrom": 4.2, "film_atoms": 9, "film_atoms_near_the_least": 6, "near_means_within_angstrom": 0.35}, "Zn–F": {"least_angstrom": 2.42, "mean_angstrom": 2.99, "film_atoms": 9, "film_atoms_near_the_least": 2, "near_means_within_angstrom": 0.35}, "Zn–Y": {"least_angstrom": 3.88, "mean_angstrom": 4.09, "film_atoms": 9, "film_atoms_near_the_least": 6, "near_means_within_angstrom": 0.35}}, "in_the_top_angstrom_of_a_cell_of_the_bare_face": "2 F", "area_angstrom2": 110.7, "film_principal_strains": [0.0323, -0.0029], "angle_as_laid_between_film_shortest_in_plane_bond_and_face_shortest_repeat_degrees": 16.3, "k_mesh": [3, 2, 1], "electron_barrier_with_HSE06_edges_eV": 3.89, "ceramic_HSE06_gap_on_its_mesh_eV": 10.32, "barrier_range_over_the_middle_atoms_eV": 0.05, "barrier_definition": "The bulk's HSE06 conduction edge, lined up on the electrostatic potential at the slab's middle atoms, less the slab's r²SCAN+rVV10 Fermi level. The range is the span of those atoms' line-ups. That span is between single sites of a thin, relaxed slab, and isn't the mean's error. In 173 test designs the innermost atoms alone moved the mean by at most about 0.25 eV.", "bulk_HSE06_and_r2SCAN_edges_seconds_on_16_CPUs": 31, "crystals": ["YF₃ is indexed in Pnma, with a = 6.364 Å, b = 6.838 Å, c = 4.347 Å, as DFT relaxed it. It started from the Crystallography Open Database's entry 4124705, which PET-MAD relaxed first.", "CuZn is indexed in Pm-3m, with a = 2.906 Å, as DFT relaxed it. It started from the Crystallography Open Database's entry 9008814, which PET-MAD relaxed first."], "structure_relaxed_by_PET_MAD": {"cell_angstrom": [[8.694, 0.0, 0.0], [0.0, 12.729, 0.0], [0.0, 0.0, 32.509]], "elements": ["F", "F", "F", "F", "F", "F", "F", "F", "Y", "Y", "Y", "Y", "Y", "Y", "Y", "Y", "F", "F", "F", "F", "F", "F", "F", "F", "F", "F", "F", "F", "F", "F", "F", "F", "F", "F", "F", "F", "F", "F", "F", "F", "Y", "Y", "Y", "Y", "Y", "Y", "Y", "Y", "F", "F", "F", "F", "F", "F", "F", "F", "F", "F", "F", "F", "F", "F", "F", "F", "F", "F", "F", "F", "F", "F", "F", "F", "Y", "Y", "Y", "Y", "Y", "Y", "Y", "Y", "F", "F", "F", "F", "F", "F", "F", "F", "F", "F", "F", "F", "F", "F", "F", "F", "F", "F", "F", "F", "F", "F", "F", "F", "Y", "Y", "Y", "Y", "Y", "Y", "Y", "Y", "F", "F", "F", "F", "F", "F", "F", "F", "F", "F", "F", "F", "F", "F", "F", "F", "Zn", "Zn", "Zn", "Zn", "Zn", "Zn", "Zn", "Zn", "Zn", "Cu", "Cu", "Cu", "Cu", "Cu", "Cu", "Cu", "Cu", "Cu", "Zn", "Zn", "Zn", "Zn", "Zn", "Zn", "Zn", "Zn", "Zn", "Cu", "Cu", "Cu", "Cu", "Cu", "Cu", "Cu", "Cu", "Cu", "Zn", "Zn", "Zn", "Zn", "Zn", "Zn", "Zn", "Zn", "Zn", "Cu", "Cu", "Cu", "Cu", "Cu", "Cu", "Cu", "Cu", "Cu", "Zn", "Zn", "Zn", "Zn", "Zn", "Zn", "Zn", "Zn", "Zn", "Cu", "Cu", "Cu", "Cu", "Cu", "Cu", "Cu", "Cu", "Cu"], "positions_angstrom": [[3.74, 1.011, 5.5], [3.74, 7.376, 5.5], [8.087, 1.011, 5.5], [8.087, 7.376, 5.5], [2.777, 4.194, 5.5], [2.777, 10.558, 5.5], [7.124, 4.194, 5.5], [7.124, 10.558, 5.5], [3.997, 5.563, 6.757], [3.997, 11.927, 6.757], [8.344, 5.563, 6.757], [8.344, 11.927, 6.757], [2.52, 2.38, 6.757], [2.52, 8.745, 6.757], [6.867, 2.38, 6.757], [6.867, 8.745, 6.757], [0.452, 3.318, 6.714], [0.452, 9.683, 6.714], [4.799, 3.318, 6.714], [4.799, 9.683, 6.714], [1.718, 0.136, 6.714], [1.718, 6.5, 6.714], [6.065, 0.136, 6.714], [6.065, 6.5, 6.714], [2.73, 4.236, 8.074], [2.73, 10.6, 8.074], [7.076, 4.236, 8.074], [7.076, 10.6, 8.074], [3.788, 1.054, 8.074], [3.788, 7.418, 8.074], [8.135, 1.054, 8.074], [8.135, 7.418, 8.074], [1.644, 2.139, 8.891], [1.644, 8.503, 8.891], [5.991, 2.139, 8.891], [5.991, 8.503, 8.891], [0.527, 5.321, 8.892], [0.527, 11.685, 8.892], [4.874, 5.321, 8.892], [4.874, 11.685, 8.892], [0.281, 0.831, 10.19], [0.281, 7.196, 10.19], [4.628, 0.831, 10.19], [4.628, 7.196, 10.19], [1.89, 4.013, 10.19], [1.89, 10.378, 10.19], [6.237, 4.013, 10.19], [6.237, 10.378, 10.19], [3.969, 3.042, 10.198], [3.969, 9.407, 10.198], [8.316, 3.042, 10.198], [8.316, 9.407, 10.198], [2.55, 6.225, 10.198], [2.55, 12.589, 10.198], [6.897, 6.225, 10.198], [6.897, 12.589, 10.198], [0.514, 5.308, 11.468], [0.514, 11.672, 11.468], [4.861, 5.308, 11.468], [4.861, 11.672, 11.468], [1.66, 2.126, 11.468], [1.66, 8.49, 11.468], [6.007, 2.126, 11.468], [6.007, 8.49, 11.468], [3.846, 1.044, 12.384], [3.842, 7.409, 12.38], [8.191, 1.046, 12.384], [8.193, 7.409, 12.385], [2.679, 4.224, 12.382], [2.68, 10.59, 12.383], [7.028, 4.225, 12.383], [7.024, 10.59, 12.385], [4.085, 5.508, 13.614], [4.085, 11.867, 13.622], [8.432, 5.504, 13.62], [8.429, 11.871, 13.62], [2.438, 2.318, 13.618], [2.436, 8.689, 13.618], [6.784, 2.322, 13.62], [6.784, 8.688, 13.622], [0.379, 3.298, 13.662], [0.37, 9.663, 13.656], [4.719, 3.297, 13.656], [4.722, 9.661, 13.659], [1.804, 0.114, 13.652], [1.804, 6.474, 13.662], [6.152, 0.112, 13.663], [6.152, 6.479, 13.653], [2.704, 4.199, 14.958], [2.706, 10.566, 14.963], [7.058, 4.2, 14.963], [7.051, 10.564, 14.97], [3.816, 1.014, 14.967], [3.819, 7.389, 14.959], [8.168, 1.025, 14.967], [8.164, 7.38, 14.966], [1.636, 2.104, 15.82], [1.619, 8.478, 15.792], [5.974, 2.111, 15.794], [5.978, 8.468, 15.812], [0.542, 5.288, 15.821], [0.556, 11.665, 15.794], [4.899, 5.296, 15.793], [4.89, 11.652, 15.816], [0.306, 0.79, 17.084], [0.318, 7.168, 17.08], [4.671, 0.797, 17.082], [4.652, 7.16, 17.072], [1.88, 3.984, 17.062], [1.849, 10.343, 17.081], [6.21, 3.98, 17.074], [6.201, 10.339, 17.088], [3.923, 3.029, 17.168], [3.919, 9.404, 17.174], [8.277, 3.036, 17.19], [8.252, 9.386, 17.178], [2.6, 6.214, 17.153], [2.614, 12.581, 17.202], [6.974, 6.199, 17.189], [6.948, 12.578, 17.164], [0.627, 5.32, 18.426], [0.562, 11.689, 18.352], [4.918, 5.335, 18.358], [4.95, 11.693, 18.413], [1.612, 2.163, 18.41], [1.594, 8.504, 18.357], [5.955, 2.141, 18.361], [5.922, 8.499, 18.401], [5.682, 3.751, 20.888], [1.81, 2.295, 20.658], [6.639, 0.931, 20.816], [4.695, 6.528, 20.842], [0.843, 5.16, 20.686], [3.722, 9.408, 20.868], [8.569, 8.006, 20.877], [2.767, 12.233, 20.874], [7.606, 10.786, 20.851], [8.093, 3.034, 21.007], [4.206, 1.641, 21.01], [0.32, 0.233, 20.967], [7.132, 5.877, 20.999], [3.234, 4.404, 20.994], [6.14, 8.67, 20.809], [2.326, 7.244, 20.982], [5.204, 11.521, 20.824], [1.334, 10.117, 21.012], [7.595, 4.435, 22.967], [3.751, 3.052, 22.984], [8.56, 1.618, 22.97], [6.643, 7.332, 22.922], [2.774, 5.845, 22.966], [5.67, 10.096, 22.868], [1.795, 8.66, 22.954], [4.697, 0.154, 22.916], [0.847, 11.556, 22.952], [6.136, 2.286, 22.927], [2.284, 0.962, 22.884], [7.119, 12.216, 22.92], [5.197, 5.185, 22.935], [1.32, 3.721, 22.806], [4.218, 7.98, 22.923], [0.36, 6.522, 22.872], [3.242, 10.787, 22.945], [8.11, 9.435, 22.951], [5.678, 3.742, 24.954], [1.814, 2.327, 24.954], [6.644, 0.913, 24.954], [4.712, 6.57, 24.954], [0.848, 5.156, 24.954], [3.746, 9.399, 24.954], [8.576, 7.984, 24.954], [2.78, 12.227, 24.954], [7.61, 10.813, 24.954], [8.093, 3.034, 24.954], [4.229, 1.62, 24.954], [0.366, 0.206, 24.954], [7.127, 5.863, 24.954], [3.264, 4.449, 24.954], [6.161, 8.692, 24.954], [2.298, 7.277, 24.954], [5.195, 11.52, 24.954], [1.332, 10.106, 24.954], [7.61, 4.449, 27.009], [3.746, 3.034, 27.009], [8.576, 1.62, 27.009], [6.644, 7.277, 27.009], [2.78, 5.863, 27.009], [5.678, 10.106, 27.009], [1.814, 8.692, 27.009], [4.712, 0.206, 27.009], [0.848, 11.52, 27.009], [6.161, 2.327, 27.009], [2.298, 0.913, 27.009], [7.127, 12.227, 27.009], [5.195, 5.156, 27.009], [1.332, 3.741, 27.009], [4.23, 7.984, 27.009], [0.366, 6.57, 27.009], [3.264, 10.813, 27.009], [8.093, 9.399, 27.009]]}, "structure_relaxed_by_DFT": {"cell_angstrom": [[8.694, 0.0, 0.0], [0.0, 12.729, 0.0], [0.0, 0.0, 32.509]], "elements": ["F", "F", "F", "F", "F", "F", "F", "F", "Y", "Y", "Y", "Y", "Y", "Y", "Y", "Y", "F", "F", "F", "F", "F", "F", "F", "F", "F", "F", "F", "F", "F", "F", "F", "F", "F", "F", "F", "F", "F", "F", "F", "F", "Y", "Y", "Y", "Y", "Y", "Y", "Y", "Y", "F", "F", "F", "F", "F", "F", "F", "F", "F", "F", "F", "F", "F", "F", "F", "F", "F", "F", "F", "F", "F", "F", "F", "F", "Y", "Y", "Y", "Y", "Y", "Y", "Y", "Y", "F", "F", "F", "F", "F", "F", "F", "F", "F", "F", "F", "F", "F", "F", "F", "F", "F", "F", "F", "F", "F", "F", "F", "F", "Y", "Y", "Y", "Y", "Y", "Y", "Y", "Y", "F", "F", "F", "F", "F", "F", "F", "F", "F", "F", "F", "F", "F", "F", "F", "F", "Zn", "Zn", "Zn", "Zn", "Zn", "Zn", "Zn", "Zn", "Zn", "Cu", "Cu", "Cu", "Cu", "Cu", "Cu", "Cu", "Cu", "Cu", "Zn", "Zn", "Zn", "Zn", "Zn", "Zn", "Zn", "Zn", "Zn", "Cu", "Cu", "Cu", "Cu", "Cu", "Cu", "Cu", "Cu", "Cu", "Zn", "Zn", "Zn", "Zn", "Zn", "Zn", "Zn", "Zn", "Zn", "Cu", "Cu", "Cu", "Cu", "Cu", "Cu", "Cu", "Cu", "Cu", "Zn", "Zn", "Zn", "Zn", "Zn", "Zn", "Zn", "Zn", "Zn", "Cu", "Cu", "Cu", "Cu", "Cu", "Cu", "Cu", "Cu", "Cu"], "positions_angstrom": [[3.74, 1.011, 5.5], [3.74, 7.376, 5.5], [8.087, 1.011, 5.5], [8.087, 7.376, 5.5], [2.777, 4.194, 5.5], [2.777, 10.558, 5.5], [7.124, 4.194, 5.5], [7.124, 10.558, 5.5], [3.997, 5.563, 6.757], [3.997, 11.927, 6.757], [8.344, 5.563, 6.757], [8.344, 11.927, 6.757], [2.52, 2.38, 6.757], [2.52, 8.745, 6.757], [6.867, 2.38, 6.757], [6.867, 8.745, 6.757], [0.452, 3.318, 6.714], [0.452, 9.683, 6.714], [4.799, 3.318, 6.714], [4.799, 9.683, 6.714], [1.718, 0.136, 6.714], [1.718, 6.5, 6.714], [6.065, 0.136, 6.714], [6.065, 6.5, 6.714], [2.73, 4.236, 8.074], [2.73, 10.6, 8.074], [7.076, 4.236, 8.074], [7.076, 10.6, 8.074], [3.788, 1.054, 8.074], [3.788, 7.418, 8.074], [8.135, 1.054, 8.074], [8.135, 7.418, 8.074], [1.644, 2.139, 8.891], [1.644, 8.503, 8.891], [5.991, 2.139, 8.891], [5.991, 8.503, 8.891], [0.527, 5.321, 8.892], [0.527, 11.685, 8.892], [4.874, 5.321, 8.892], [4.874, 11.685, 8.892], [0.281, 0.831, 10.19], [0.281, 7.196, 10.19], [4.628, 0.831, 10.19], [4.628, 7.196, 10.19], [1.89, 4.013, 10.19], [1.89, 10.378, 10.19], [6.237, 4.013, 10.19], [6.237, 10.378, 10.19], [3.969, 3.042, 10.198], [3.969, 9.407, 10.198], [8.316, 3.042, 10.198], [8.316, 9.407, 10.198], [2.55, 6.225, 10.198], [2.55, 12.589, 10.198], [6.897, 6.225, 10.198], [6.897, 12.589, 10.198], [0.514, 5.308, 11.468], [0.514, 11.672, 11.468], [4.861, 5.308, 11.468], [4.861, 11.672, 11.468], [1.66, 2.126, 11.468], [1.66, 8.49, 11.468], [6.007, 2.126, 11.468], [6.007, 8.49, 11.468], [3.84, 1.056, 12.341], [3.837, 7.421, 12.336], [8.186, 1.057, 12.341], [8.188, 7.42, 12.339], [2.682, 4.236, 12.339], [2.683, 10.604, 12.339], [7.031, 4.238, 12.34], [7.029, 10.604, 12.34], [4.07, 5.531, 13.606], [4.071, 11.895, 13.613], [8.418, 5.529, 13.611], [8.416, 11.897, 13.613], [2.455, 2.346, 13.612], [2.455, 8.716, 13.608], [6.801, 2.347, 13.611], [6.803, 8.714, 13.61], [0.381, 3.318, 13.609], [0.376, 9.685, 13.604], [4.724, 3.319, 13.605], [4.726, 9.685, 13.605], [1.799, 0.139, 13.605], [1.8, 6.5, 13.609], [6.148, 0.137, 13.608], [6.148, 6.502, 13.601], [2.706, 4.224, 14.91], [2.707, 10.591, 14.912], [7.057, 4.221, 14.912], [7.053, 10.589, 14.914], [3.818, 1.039, 14.916], [3.822, 7.41, 14.905], [8.168, 1.046, 14.918], [8.167, 7.4, 14.911], [1.628, 2.125, 15.747], [1.619, 8.493, 15.718], [5.97, 2.124, 15.726], [5.973, 8.489, 15.728], [0.554, 5.3, 15.744], [0.56, 11.681, 15.728], [4.911, 5.311, 15.718], [4.906, 11.673, 15.736], [0.32, 0.805, 17.055], [0.332, 7.17, 17.037], [4.677, 0.801, 17.049], [4.671, 7.172, 17.032], [1.874, 3.991, 17.038], [1.848, 10.35, 17.044], [6.205, 3.988, 17.038], [6.201, 10.348, 17.049], [3.921, 3.037, 17.075], [3.916, 9.405, 17.082], [8.275, 3.046, 17.096], [8.262, 9.398, 17.074], [2.608, 6.223, 17.058], [2.612, 12.592, 17.1], [6.974, 6.211, 17.089], [6.956, 12.589, 17.096], [0.615, 5.33, 18.322], [0.563, 11.696, 18.268], [4.911, 5.339, 18.259], [4.927, 11.688, 18.293], [1.619, 2.165, 18.316], [1.606, 8.505, 18.263], [5.961, 2.147, 18.27], [5.953, 8.51, 18.282], [5.658, 3.742, 20.885], [1.795, 2.303, 20.724], [6.632, 0.918, 20.816], [4.676, 6.534, 20.858], [0.823, 5.158, 20.735], [3.709, 9.394, 20.852], [8.551, 7.988, 20.883], [2.756, 12.233, 20.859], [7.595, 10.792, 20.856], [8.069, 3.031, 20.977], [4.198, 1.624, 20.996], [0.318, 0.215, 20.976], [7.109, 5.852, 20.984], [3.22, 4.416, 20.976], [6.13, 8.672, 20.882], [2.295, 7.253, 20.962], [5.184, 11.521, 20.892], [1.321, 10.113, 20.995], [7.586, 4.432, 22.933], [3.737, 3.045, 22.939], [8.554, 1.621, 22.931], [6.64, 7.303, 22.904], [2.769, 5.854, 22.926], [5.667, 10.099, 22.872], [1.796, 8.665, 22.919], [4.688, 0.17, 22.905], [0.841, 11.538, 22.924], [6.133, 2.292, 22.899], [2.275, 0.945, 22.877], [7.112, 12.221, 22.9], [5.183, 5.175, 22.91], [1.308, 3.731, 22.828], [4.22, 7.987, 22.901], [0.356, 6.526, 22.871], [3.246, 10.794, 22.908], [8.095, 9.418, 22.918], [5.671, 3.74, 24.907], [1.807, 2.325, 24.907], [6.637, 0.911, 24.907], [4.705, 6.568, 24.907], [0.841, 5.154, 24.907], [3.739, 9.397, 24.907], [8.569, 7.982, 24.907], [2.773, 12.225, 24.907], [7.603, 10.811, 24.907], [8.086, 3.032, 24.907], [4.222, 1.618, 24.907], [0.358, 0.204, 24.907], [7.12, 5.861, 24.907], [3.256, 4.447, 24.907], [6.154, 8.69, 24.907], [2.29, 7.275, 24.907], [5.188, 11.518, 24.907], [1.324, 10.104, 24.907], [7.603, 4.447, 26.962], [3.739, 3.032, 26.962], [8.569, 1.618, 26.962], [6.637, 7.275, 26.962], [2.773, 5.861, 26.962], [5.671, 10.104, 26.962], [1.807, 8.69, 26.962], [4.705, 0.204, 26.962], [0.841, 11.518, 26.962], [6.154, 2.325, 26.962], [2.29, 0.911, 26.962], [7.12, 12.225, 26.962], [5.188, 5.154, 26.962], [1.324, 3.739, 26.962], [4.222, 7.982, 26.962], [0.358, 6.568, 26.962], [3.256, 10.811, 26.962], [8.086, 9.397, 26.962]]}, "run_times": ["search of a film's placings with PET-MAD (200 atoms): 76 s on 16 vCPUs (AMD EPYC).", "r²SCAN+rVV10 relaxation of a slab, 5 runs (72 to 200 atoms): 83 to 936 s each on 16 vCPUs (AMD EPYC).", "r²SCAN+rVV10 levels of a slab (200 atoms): 178 s on 16 vCPUs (Intel Xeon)."]}